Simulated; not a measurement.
{"formula": "RbInS2", "space_group": "C2/c", "property": "relaxed structure and ground state", "method": {"name": "revPBE+D3", "program": "dft", "in_general": "The crystal is relaxed with density functional theory in a plane-wave PAW code, using revPBE+D3, with spin. That is revPBE, a GGA functional, with the D3(BJ) correction for dispersion forces. DFT starts from a learned potential's guess (PET-MAD or PET-OMat) where that lies near the starting structure, and from the starting structure too where the guess goes far. A few collinear magnetic orders are tried wherever a moment survives, and the relaxation keeps the starting symmetry unless such an order lowers it. All this is at 0 K, for perfectly ordered crystals, without zero-point energy, spin–orbit coupling or a Hubbard U."}, "values": {"volume_Å3_per_atom": 29.78, "density_g_per_cm3": 3.69, "formation_energy_eV_per_atom": -1.009, "band_gap_eV": 2.33, "least_direct_gap_eV": 2.33, "magnetic_order": "none"}, "structure": {"cell": {"a": 11.078, "b": 11.077, "c": 15.774, "beta": 100.1}, "sites": [["Rb", "8f", 0.0351, 0.1872, 0.3899], ["Rb", "8f", 0.2157, 0.4377, 0.1122], ["In", "8f", 0.1021, 0.1882, 0.6606], ["In", "8f", 0.1467, 0.4371, 0.8394], ["S", "4e", 0, 0.426, 0.25], ["S", "4e", 0, 0.9487, 0.25], ["S", "8f", 0.0469, 0.3126, 0.9376], ["S", "8f", 0.2033, 0.0625, 0.5632], ["S", "8f", 0.2386, 0.1875, 0.2499]], "relaxed_in": "revPBE+D3", "starting_structure": "a measured one from the Crystallography Open Database", "before_relaxation": {"space_group": "C2/c", "cell": {"a": 11.065, "b": 11.064, "c": 15.58, "beta": 100.24}, "sites": [["Rb", "8f", 0.0349, 0.1875, 0.3878], ["Rb", "8f", 0.2155, 0.4381, 0.1122], ["In", "8f", 0.1018, 0.1883, 0.6598], ["In", "8f", 0.1467, 0.4367, 0.8404], ["S", "4e", 0, 0.4285, 0.25], ["S", "4e", 0, 0.9464, 0.25], ["S", "8f", 0.0467, 0.3128, 0.938], ["S", "8f", 0.2034, 0.0625, 0.5638], ["S", "8f", 0.2412, 0.1878, 0.2498]]}}, "measured": ["Measured at an unlisted temperature: a = 11.065 Å, b = 11.064 Å, c = 15.580 Å and β = 100.24° (Huang et al., Journal of Solid State Chemistry 178, 2128, 2005; COD 1535651). The relaxed volume is 1.5% larger. In the measured cell, the relaxed fractional coordinates put every atom within 0.04 Å of its measured place."], "notes_on_the_results": {"notes": ["Relaxed RbInS₂: space group C2/c, 32 atoms in the primitive cell, 29.78 Å³ per atom, 3.69 g/cm³", "Neighbours: Rb1 has 8 S (6 at 3.32 to 3.42 and 2 at 3.98 Å) and 2 Rb at 3.91 and 3.92 Å. Rb2 has 8 S (2 at 3.35, 4 at 3.50 and 2 at 3.99 Å) and 2 Rb at 3.91 and 3.92 Å. In1 and In2 have 4 S at 2.47 to 2.48 Å [InS₄ tetrahedron, angles 104 to 112°]. S1, S2 and S5 have 2 In at 2.48 Å (104° apart) and 4 Rb at 3.42 to 3.50 Å. S3 and S4 have 2 In at 2.47 to 2.48 Å (104 to 105° apart) and 4 Rb (2 at 3.32 to 3.35 and 2 at 3.98 to 3.99 Å). The shortest In–In distance is 3.90 Å.", "Formation energy: −1.009 eV per atom, from bcc Rb (space group Im-3m), fcc In (space group Fm-3m, not its usual form) and orthorhombic S₈ (space group Fddd).", "Magnetism: no moments survive from a start with parallel spins.", "Band gap (revPBE+D3): 2.33 eV, direct, at Γ."]}, "run_times": {"this_calculation": ["The learned potential PET-MAD, first guess at the structure, which DFT may not use (32 atoms): 13 s on 4 vCPUs (AMD EPYC).", "revPBE+D3 single point (32 atoms, 12 k-points, spin-polarised): 28 s on 4 vCPUs (AMD EPYC).", "revPBE+D3 single point (32 atoms, 48 k-points): 22 s on 16 vCPUs (Intel Xeon).", "revPBE+D3 relaxation (32 atoms, 12 k-points, 5 steps): 9 s on 16 vCPUs (AMD EPYC).", "revPBE+D3 single point with band energies, 2 runs (32 atoms, 12 k-points): 13 s (bands at 19 k-points) and 15 s (bands at 41 k-points) on 16 vCPUs.", "s-dftd3, D3 dispersion energies at several volumes (32 atoms): 1 s on 4 vCPUs (Intel Xeon).", "Together these used 19 vCPU-minutes."]}}